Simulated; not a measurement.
{"material": "amorphous SiO₂/largely crystalline HfO₂ with an oxide layer of 50% Mg and 50% W, at 3.6×10¹⁴ cations/cm²", "family": "thinner and thicker dipole layers between amorphous silica and largely crystalline hafnia", "design": {"dopant": "Mg", "codopant": "W", "share": 50, "cations": 4}, "added_cations_1e14_per_cm2": {"Mg": 1.81, "W": 1.81}, "method": "Learned potentials made this structure. NEP89 quenched the two films, and PET-MAD relaxed them, and then, with every mass set to 25 u, melted the middle of the stack at 5000 K, held it at 3200 K for 4.5 ps, cooled it to 1400 K in 9 ps and then to 100 K, and relaxed it. r²SCAN at 500 eV (PAW, Γ point, dipole correction) then relaxed it for up to 12 steps, towards 0.12 eV/Å. Atoms tagged 0 stayed where the potentials put them, and those tagged 2 moved as one body. The undoped stacks' and crystalline oxides' values were calculated beforehand in the DFT code, with the same PAW files. A threshold shift is the vacuum step of a blank, which is the same stack with a layer of HfO₂, less this stack's. The blank's layer has as many cations as this one. What HSE06 adds to the blank is taken from a blank with eight. No cell was tested for whether bonds still join the silica to the hafnia.", "check_against_measurements": "At this dose the method failed its check. With La, Al and Y, mean shifts from the blank were 0.165 V off, where predicting no shift gives 0.166, though the three came out in the measured order. From the stack with no layer, which wasn't the check's zero, they were 0.05 V off. The measured values were interpolated or scaled from other doses, and the other elements and quantities are unchecked at this one. Measured with Mg alone, in other stacks: −0.2 V (Ritzenthaler et al., ICICDT 2015) and −0.5 V (Sato et al., VLSI Symposium 2008), both at unknown doses. No measured shift was compared for W.", "limits": "There is no silicon channel, gate metal or fixed charge, and the layer was put at the interface by hand. The potentials have no explicit long-range electrostatics. PET-MAD's energies favour large dipoles more than r²SCAN's do, so it probably exaggerates differences between layers. The slab's free faces can set its gap. The melt's height is fixed by an assumed volume for each oxide, which the added thickness mostly repeats.", "note": "This is one small glass. Its step scatters from glass to glass by 0.6 to 1.2 V, depending on the layer, so only the mean of many is a prediction. A state's shares are as the DFT code divides it among the atoms, and another division would give other shares.", "zero_of_the_shifts": "The blank only adds HfO₂ to HfO₂, which should shift nothing, yet its vacuum step lies 0.21 ± 0.05 V from that of the stack with no layer, for an unknown cause. So the zero of these shifts is unsure by about that much, and those from the blank were mostly more negative than the measured ones.", "threshold_shift_of_all_cells_V": {"mean": -0.209, "standard_error": 0.069, "cells": 128, "mean_from_the_stack_with_no_layer": 0.004}, "r2SCAN": {"vacuum_step_hafnia_less_silica_eV": -1.021, "slab_gap_eV": 2.99, "highest_filled_state_shares": {"O": 0.94, "Si": 0.04, "Hf": 0.0, "W": 0.01, "Mg": 0.01}, "lowest_empty_state_shares": {"O": 0.39, "Si": 0.02, "Hf": 0.02, "W": 0.56, "Mg": 0.0}, "threshold_shift_V": -0.382, "largest_force_left_eV_per_angstrom": 0.067, "dopants": {"Mg": {"effective_coordination_number": 4.25, "oxygen_bond_angstrom": 2.015, "share_of_its_oxygens_on_Si": 0.5, "share_of_its_oxygens_on_Hf": 0.5}, "W": {"effective_coordination_number": 4.44, "oxygen_bond_angstrom": 1.827, "share_of_its_oxygens_on_Si": 0.3, "share_of_its_oxygens_on_Hf": 0.5}}, "Si_O_Si_bridges": 44, "oxygens_on_one_Si": 8, "O_O_bonds": 0}, "structure_from_the_learned_potentials": {"cell_angstrom": [10.5, 10.5, 28.0], "elements": "O O O Si O Si Si Si Si O O O Si O O Si O O Si O Si O O Si O Si O Si O Si O O O O O Si O O Si O Si O O O O O O Si O O O O O O O Si O Si Si Si Si O Si O O O O O Si O O O O Hf O Hf Hf O O O O O O O O O Hf Hf O O O Hf O Hf O O O O Hf O Hf O O O Hf O Hf Hf O O O O Hf Hf Hf O Hf Hf O Hf O O O Hf Hf Hf O O O Hf O Hf O O O O O O O O Hf O O O O W O O O O O W Mg Mg O O", "tags": "101001111001011111000011000010001111110101010010000100011110101101010100221221221222211121211122222122112111212212211112111122121221112121111222111111111111", "positions_angstrom": [[3.187, 5.329, 9.784], [8.64, 5.703, 7.542], [1.795, 9.681, 9.083], [5.654, 4.928, 6.732], [6.681, 10.021, 8.842], [6.242, 1.101, 9.132], [0.829, 5.031, 11.844], [3.34, 6.365, 11.007], [1.741, 4.867, 9.208], [6.353, 4.644, 8.179], [8.553, 8.902, 7.424], [0.574, 3.962, 13.026], [1.719, 0.686, 8.523], [8.973, 1.418, 11.639], [7.376, 6.501, 11.791], [9.53, 10.398, 11.498], [5.096, 0.903, 10.255], [0.644, 10.499, 11.699], [2.967, 1.622, 5.954], [2.766, 3.223, 5.643], [8.082, 9.222, 8.921], [2.188, 3.916, 8.012], [7.367, 7.855, 9.678], [1.992, 0.824, 11.383], [8.873, 7.211, 5.395], [7.969, 4.474, 8.389], [9.904, 9.843, 5.383], [2.728, 4.519, 6.597], [9.991, 5.968, 11.787], [0.227, 0.651, 5.924], [0.451, 7.987, 6.765], [4.494, 1.259, 5.461], [8.303, 3.95, 12.05], [9.158, 9.85, 9.965], [8.443, 4.875, 9.842], [2.836, 8.497, 9.244], [1.792, 1.522, 9.907], [5.808, 9.01, 11.51], [8.563, 2.838, 6.001], [6.142, 4.623, 14.928], [8.208, 5.837, 5.971], [7.218, 2.175, 9.942], [2.876, 1.287, 7.548], [6.632, 2.348, 12.718], [8.455, 3.114, 7.615], [5.592, 3.574, 5.867], [2.306, 5.727, 12.161], [9.53, 8.482, 6.211], [0.432, 0.506, 7.54], [6.58, 5.996, 5.924], [1.726, 0.815, 5.262], [2.505, 7.695, 10.611], [4.114, 5.325, 6.858], [0.811, 6.047, 8.551], [7.326, 1.817, 5.586], [6.366, 7.542, 10.96], [3.273, 10.314, 11.574], [4.635, 4.247, 15.331], [4.657, 9.943, 10.787], [1.43, 6.865, 7.299], [7.673, 2.39, 11.544], [1.761, 5.754, 6.148], [8.514, 5.414, 11.349], [0.905, 4.243, 10.428], [8.563, 4.352, 5.316], [1.852, 1.821, 15.025], [5.712, 1.647, 7.7], [4.316, 9.073, 9.438], [5.797, 2.002, 6.129], [8.961, 9.463, 12.664], [2.737, 7.598, 7.929], [9.898, 2.016, 5.62], [8.221, 2.999, 20.925], [9.695, 9.998, 22.309], [6.579, 0.03, 13.996], [9.696, 2.998, 22.309], [1.857, 8.248, 21.206], [6.792, 8.26, 19.167], [0.491, 4.746, 22.677], [2.97, 6.498, 20.922], [9.808, 8.428, 18.178], [5.692, 6.5, 20.728], [8.55, 1.25, 22.738], [3.298, 4.748, 22.736], [8.219, 6.502, 20.925], [3.997, 5.652, 15.832], [2.663, 4.813, 17.305], [2.89, 1.234, 16.957], [0.49, 8.249, 22.68], [6.781, 2.822, 16.96], [5.69, 9.999, 20.728], [5.544, 9.855, 18.646], [4.5, 8.261, 18.087], [0.306, 6.803, 18.618], [0.444, 2.998, 20.721], [5.739, 1.248, 22.685], [2.973, 2.999, 20.921], [8.55, 8.251, 22.738], [4.444, 2.997, 22.312], [4.218, 3.239, 16.563], [7.108, 1.25, 21.213], [3.297, 1.249, 22.735], [6.879, 1.275, 19.069], [4.258, 0.44, 15.646], [7.109, 4.749, 21.211], [9.698, 0.942, 18.597], [5.542, 6.646, 18.626], [0.584, 9.89, 18.546], [0.441, 9.997, 20.722], [6.896, 4.607, 18.998], [0.442, 6.499, 20.723], [8.551, 4.751, 22.737], [8.764, 9.151, 14.629], [7.106, 8.25, 21.215], [1.86, 4.747, 21.206], [1.688, 1.243, 19.111], [5.5, 2.988, 18.538], [10.4, 5.84, 15.553], [9.219, 3.117, 17.505], [4.441, 9.998, 22.312], [1.411, 6.388, 16.952], [4.261, 4.88, 18.59], [9.46, 5.791, 17.361], [7.811, 4.645, 16.954], [1.858, 1.249, 21.205], [9.695, 6.499, 22.309], [1.682, 8.223, 19.156], [5.739, 4.748, 22.682], [8.954, 0.238, 15.817], [4.442, 6.497, 22.312], [5.694, 2.998, 20.727], [8.164, 1.259, 17.347], [6.559, 6.247, 16.999], [1.554, 4.5, 15.203], [3.297, 8.248, 22.734], [1.695, 10.23, 16.965], [0.49, 1.249, 22.677], [1.336, 4.762, 19.029], [3.82, 3.662, 14.003], [8.788, 4.662, 15.108], [0.343, 2.765, 18.663], [2.969, 9.999, 20.922], [8.219, 10.0, 20.925], [5.738, 8.248, 22.687], [2.219, 2.071, 12.411], [5.632, 9.789, 15.224], [6.518, 10.256, 16.924], [9.997, 7.592, 14.863], [7.122, 8.276, 15.205], [4.941, 6.648, 11.11], [1.778, 2.974, 17.288], [2.053, 3.156, 13.947], [5.712, 6.809, 15.315], [7.47, 3.714, 13.865], [4.376, 1.184, 18.38], [4.692, 8.383, 14.663]]}, "structure_after_r2SCAN": {"cell_angstrom": [10.5, 10.5, 28.0], "elements": "O O O Si O Si Si Si Si O O O Si O O Si O O Si O Si O O Si O Si O Si O Si O O O O O Si O O Si O Si O O O O O O Si O O O O O O O Si O Si Si Si Si O Si O O O O O Si O O O O Hf O Hf Hf O O O O O O O O O Hf Hf O O O Hf O Hf O O O O Hf O Hf O O O Hf O Hf Hf O O O O Hf Hf Hf O Hf Hf O Hf O O O Hf Hf Hf O O O Hf O Hf O O O O O O O O Hf O O O O W O O O O O W Mg Mg O O", "tags": "101001111001011111000011000010001111110101010010000100011110101101010100221221221222211121211122222122112111212212211112111122121221112121111222111111111111", "positions_angstrom": [[3.18, 5.32, 9.788], [8.64, 5.703, 7.542], [1.828, 9.678, 9.069], [5.654, 4.928, 6.732], [6.681, 10.021, 8.842], [6.23, 1.086, 9.131], [0.845, 4.938, 11.894], [3.326, 6.342, 11.023], [1.734, 4.859, 9.218], [6.353, 4.644, 8.179], [8.553, 8.902, 7.424], [0.602, 3.869, 13.078], [1.719, 0.686, 8.523], [9.037, 1.32, 11.639], [7.378, 6.451, 11.759], [9.53, 10.269, 11.542], [5.068, 0.874, 10.231], [0.65, 10.315, 11.681], [2.967, 1.622, 5.954], [2.766, 3.223, 5.643], [8.082, 9.222, 8.921], [2.188, 3.916, 8.012], [7.343, 7.836, 9.647], [1.96, 0.69, 11.365], [8.873, 7.211, 5.395], [7.969, 4.474, 8.389], [9.904, 9.843, 5.383], [2.728, 4.519, 6.597], [9.963, 5.822, 11.848], [0.227, 0.651, 5.924], [0.451, 7.987, 6.765], [4.494, 1.259, 5.461], [8.175, 3.849, 12.067], [9.152, 9.771, 9.996], [8.46, 4.803, 9.852], [2.847, 8.478, 9.249], [1.757, 1.476, 9.93], [5.827, 8.978, 11.495], [8.563, 2.838, 6.001], [6.035, 4.196, 15.033], [8.208, 5.837, 5.971], [7.234, 2.106, 9.959], [2.876, 1.287, 7.548], [6.698, 2.036, 12.746], [8.455, 3.114, 7.615], [5.592, 3.574, 5.867], [2.302, 5.69, 12.173], [9.53, 8.482, 6.211], [0.432, 0.506, 7.54], [6.58, 5.996, 5.924], [1.726, 0.815, 5.262], [2.498, 7.671, 10.606], [4.114, 5.325, 6.858], [0.811, 6.047, 8.551], [7.326, 1.817, 5.586], [6.368, 7.504, 10.94], [3.279, 10.238, 11.554], [4.541, 3.812, 15.471], [4.674, 9.903, 10.773], [1.43, 6.865, 7.299], [7.699, 2.242, 11.556], [1.761, 5.754, 6.148], [8.486, 5.309, 11.376], [0.918, 4.212, 10.441], [8.563, 4.352, 5.316], [1.752, 1.442, 15.035], [5.712, 1.647, 7.7], [4.338, 9.025, 9.43], [5.797, 2.002, 6.129], [8.958, 9.335, 12.717], [2.737, 7.598, 7.929], [9.898, 2.016, 5.62], [8.083, 2.458, 21.044], [9.557, 9.457, 22.429], [6.382, -0.362, 14.049], [9.559, 2.457, 22.429], [1.72, 7.707, 21.326], [6.659, 7.733, 19.281], [0.353, 4.205, 22.797], [2.833, 5.957, 21.041], [9.68, 7.912, 18.313], [5.554, 5.959, 20.847], [8.412, 0.708, 22.858], [3.16, 4.207, 22.855], [8.081, 5.96, 21.045], [3.906, 5.198, 16.02], [2.531, 4.312, 17.434], [2.751, 0.732, 17.012], [0.352, 7.708, 22.8], [6.658, 2.325, 17.08], [5.553, 9.457, 20.848], [5.416, 9.324, 18.756], [4.383, 7.73, 18.194], [0.174, 6.287, 18.758], [0.306, 2.456, 20.841], [5.601, 0.707, 22.804], [2.835, 2.457, 21.041], [8.412, 7.709, 22.858], [4.307, 2.456, 22.431], [4.106, 2.754, 16.648], [6.97, 0.708, 21.333], [3.159, 0.708, 22.854], [6.749, 0.727, 19.176], [4.115, -0.058, 15.724], [6.972, 4.208, 21.331], [9.574, 0.413, 18.691], [5.433, 6.117, 18.737], [0.465, 9.367, 18.654], [0.304, 9.456, 20.842], [6.777, 4.094, 19.113], [0.304, 5.958, 20.842], [8.413, 4.21, 22.857], [8.685, 8.756, 14.643], [6.968, 7.709, 21.334], [1.722, 4.206, 21.326], [1.557, 0.715, 19.23], [5.366, 2.461, 18.646], [10.283, 5.43, 15.678], [9.099, 2.604, 17.641], [4.304, 9.457, 22.432], [1.286, 5.906, 17.096], [4.141, 4.339, 18.718], [9.342, 5.304, 17.491], [7.719, 4.146, 17.088], [1.721, 0.708, 21.325], [9.557, 5.958, 22.429], [1.557, 7.704, 19.272], [5.601, 4.207, 22.802], [8.822, -0.251, 15.917], [4.304, 5.956, 22.432], [5.556, 2.456, 20.847], [8.035, 0.753, 17.464], [6.477, 5.764, 17.115], [1.433, 4.082, 15.358], [3.159, 7.707, 22.853], [1.54, 9.749, 17.039], [0.352, 0.708, 22.797], [1.213, 4.227, 19.15], [3.724, 3.313, 14.108], [8.697, 4.225, 15.234], [0.232, 2.235, 18.779], [2.832, 9.458, 21.042], [8.081, 9.458, 21.045], [5.6, 7.707, 22.806], [2.124, 1.91, 12.424], [5.512, 9.332, 15.292], [6.369, 9.744, 17.014], [9.87, 7.166, 14.932], [7.044, 7.87, 15.228], [4.932, 6.63, 11.115], [1.655, 2.464, 17.391], [1.962, 2.844, 14.033], [5.64, 6.36, 15.438], [7.407, 3.412, 13.922], [4.24, 0.666, 18.447], [4.598, 7.9, 14.743]]}, "run_times": ["melt and quench of 2 cells with the learned potential PET-MAD, 64 runs (156 atoms): 2,168 to 6,032 s each on 4 vCPUs (AMD EPYC, Intel Xeon).", "r²SCAN relaxation, 128 runs (156 atoms): 76 to 901 s each on 16 vCPUs (AMD EPYC, Intel Xeon).", "HSE06 single point, 4 runs (156 atoms): 387 to 695 s each on 16 vCPUs (AMD EPYC)."]}